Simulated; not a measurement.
{"formula": "BeBr2", "space_group": "Ibam", "property": "electric field gradients and quadrupole couplings", "method": {"name": "r²SCAN+rVV10", "program": "dft", "known_error": "In our tests on 74 crystals, 83 quadrupole couplings of various elements lay typically 10% from the measured ones, and within 25% four times in five, though small ones can be far off."}, "notes": ["The gradients are for atoms at rest. Vzz is the tensor's principal value of largest size. A coupling is the size of eQVzz/h, for the isotope's tabulated quadrupole moment Q (Stone, IAEA, INDC(NDS)-0833, 2021).", "The remaining notes are on the crystal's structure and ground state.", "The gap of a halide in r²SCAN+rVV10 is typically 25 to 35% too narrow, by our tests."], "caution": "The crystal's structure or ground state is in some doubt; see the notes after the results.", "structure": {"cell": {"a": 5.492, "b": 10.362, "c": 5.52}, "sites": [["Be", "4a", 0, 0, 0.25], ["Br", "8j", 0.2185, 0.1162, 0]], "relaxed_in": "r²SCAN+rVV10", "starting_structure": "a measured one from the Crystallography Open Database"}, "values": {"sites": {"Be": {"Vzz_1e21_V_per_m2": 0.0}, "Br": {"Vzz_1e21_V_per_m2": -22.7, "asymmetry": 0.13, "Vzz_axis": "at 90° to its shortest bond (to Be)", "isotope": "79Br", "quadrupole_coupling_size_MHz": 170, "highest_NQR_line_MHz": 85.0}}}, "ground_state": {"method": "r²SCAN+rVV10", "program": "dft", "energy_above_hull_meV_per_atom": 0, "magnetic_order": "none"}, "notes_on_the_results": {"notes": ["Among the atoms of Br, Vzz lies along 2 different directions.", "By Löwdin's projections, Br's p orbital along the axis of Vzz holds 1.88 electrons, and the two across it 1.66 each on average. These counts move charge from anions to cations, so they compare only between sites with like neighbours, and to about 0.03 electron. In our tests such counts followed large changes of a gradient, but not always those of about 10%.", "At Be, Vzz is under 0.005 in size, and is counted as zero.", "The remaining notes are on the crystal's structure and ground state.", "Learned potentials relaxed some other structures of this formula and put them higher, and DFT didn't calculate them, so one may still be lower."]}, "run_times": {"this_property": ["r²SCAN+rVV10 single point with electric field gradients (6 atoms, 245 k-points): 8 s on 4 vCPUs (AMD EPYC).", "r²SCAN+rVV10 single point (6 atoms, 245 k-points): 10 s on 4 vCPUs (AMD EPYC).", "Together these used 72 vCPU-seconds."]}}